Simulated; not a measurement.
{"formula": "RbK2GaI4", "space_group": "P2/m", "property": "electric field gradients and quadrupole couplings", "method": {"name": "r²SCAN+rVV10", "program": "our DFT code", "known_error": "In our tests on 74 crystals, 83 quadrupole couplings of various elements lay typically 10% from the measured ones, and within 25% four times in five, though small ones can be far off."}, "notes": ["The gradients are for atoms at rest. Vzz is the tensor's principal value of largest size. A coupling is the size of eQVzz/h, for the isotope's tabulated quadrupole moment Q (Stone, IAEA, INDC(NDS)-0833, 2021). A site's number counts its element's sites in the structure's order.", "Spin–orbit coupling is left out, which can move the gradients at and beside I. In our tests it moved some heavy elements' by next to nothing, and Bi's in Bi₂Se₃ by over half.", "The remaining notes are on the crystal's structure and ground state.", "The gap of a halide in r²SCAN+rVV10 is typically 25 to 35% too narrow, by our tests."], "values": {"sites": {"Rb": {"Vzz_1e21_V_per_m2": -0.87, "asymmetry": 0.26, "isotope": "87Rb", "quadrupole_coupling_size_MHz": 2.81, "highest_NQR_line_MHz": 1.42}, "K1": {"Vzz_1e21_V_per_m2": -0.26, "asymmetry": 0.24, "isotope": "39K", "quadrupole_coupling_size_MHz": 0.385, "highest_NQR_line_MHz": 0.194}, "K2": {"Vzz_1e21_V_per_m2": 0.32, "asymmetry": 0.26, "isotope": "39K", "quadrupole_coupling_size_MHz": 0.468, "highest_NQR_line_MHz": 0.237}, "Ga": {"Vzz_1e21_V_per_m2": 0.25, "asymmetry": 0.66, "isotope": "69Ga", "quadrupole_coupling_size_MHz": 1.04, "highest_NQR_line_MHz": 0.559}, "I1": {"Vzz_1e21_V_per_m2": -8.81, "asymmetry": 0.02, "Vzz_axis": "along its bonds to K and Rb", "isotope": "127I", "quadrupole_coupling_size_MHz": 146, "highest_NQR_line_MHz": 43.9}, "I2": {"Vzz_1e21_V_per_m2": 8.96, "asymmetry": 0.0, "Vzz_axis": "along its bonds to Ga and K", "isotope": "127I", "quadrupole_coupling_size_MHz": 149, "highest_NQR_line_MHz": 44.7}}}, "structure": {"cell": {"a": 8.542, "b": 4.927, "c": 8.556, "beta": 109.36}, "sites": [["Rb", "1a", 0, 0, 0], ["K", "1e", 0.5, 0.5, 0], ["K", "1g", 0.5, 0, 0.5], ["Ga", "1f", 0, 0.5, 0.5], ["I", "2m", 0.2423, 0, 0.7342], ["I", "2n", 0.2517, 0.5, 0.265]], "relaxed_in": "r²SCAN+rVV10", "starting_structure": "a calculated one from the Alexandria database"}, "ground_state": {"method": "r²SCAN+rVV10", "program": "our DFT code", "energy_above_hull_meV_per_atom": 72, "magnetic_order": "none"}, "repeats": [{"of": "a calculation of field gradients", "report": ["Electric field gradients at I, by VASP in r²SCAN+rVV10, for the crystal at rest. Vzz is the tensor's principal value of largest size, in 10²¹ V/m², and η its asymmetry. C_Q is the size of eQVzz/h, for ¹²⁷I, which has spin 5/2 and Q = −688 mb. Every atom is held where it was in our DFT code's calculation of the field gradients.", "I1: Vzz = −8.78 along its bonds to K and Rb and η = 0.02, so ¹²⁷I has C_Q = 146 MHz and its highest NQR line at 43.8 MHz.", "I2: Vzz = +8.93 along its bonds to Ga and K and η = 0.00, so ¹²⁷I has C_Q = 149 MHz and its highest NQR line at 44.6 MHz.", "Of these sites I2 counts, since its gradient is the largest.", "Vzz at other sites: Rb −0.90, K1 −0.26, K2 +0.31, Ga +0.22.", "Spin–orbit coupling is left out, which can move the gradients at and beside I.", "In our tests in r²SCAN, gradients of over 10²¹ V/m² differed between the two codes by 2.5% in the median, and by 14% or more at one site in ten.", "The number of sites follows from the structure, which the repeat holds, so it isn't checked."]}], "notes_on_the_results": {"notes": ["By Löwdin's projections, I1's p orbital along the axis of Vzz holds 1.91 electrons, and the two across it 1.83 each on average; I2's p orbital along the axis of Vzz holds 1.83 electrons, and the two across it 1.91 each on average. These counts move charge from anions to cations, so they compare only between sites with like neighbours, and to about 0.03 electron. In our tests an imbalance of under 0.2 electron followed the gradient poorly."]}, "run_times": {"this_property": ["Our DFT code, r²SCAN+rVV10 single point with electric field gradients (8 atoms, 120 k-points): 28 s on 4 vCPUs (Intel Xeon).", "Our DFT code, r²SCAN+rVV10 single point (8 atoms, 120 k-points): 45 s on 4 vCPUs (Intel Xeon).", "Together these used 4.9 vCPU-minutes."]}}